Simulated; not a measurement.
{"formula": "Mg2AlCr3S8", "space_group": "R-3m", "property": "refractive index and optical absorption", "method": {"name": "r²SCAN by independent particles, moved to HSE06's gap, without excitons, local fields, phonons or spin–orbit coupling", "program": "dft", "known_error": "We have no test on magnets, and in our tests on 54 other crystals with direct gaps over 1.2 eV, it missed the refractive index measured below the gap by 3% on average."}, "notes": ["In a magnet one shift for all transitions is crude, and those within an ion's own shell, which colour many such crystals, are missing.", "HSE06 can open a false gap in a magnetic chalcogenide, pnictide or intermetallic compound of V, Cr, Fe, Co or Ni that is really a metal, or make a real gap far too wide: in one of our tests three times the measured one.", "The onsets share the error of HSE06's gap. In our tests on 44 magnetic insulators of 3d metals, HSE06 missed the measured gap, mostly an edge of absorption, by 0.7 eV on average, and was usually too wide.", "The remaining notes are on the crystal's structure and ground state.", "r²SCAN can choose the wrong magnetic order, or give one to a crystal that really has none."], "caution": "The crystal's structure or ground state is in some doubt; see the notes after the results.", "structure": {"cell": {"a": 7.209, "c": 17.569}, "sites": [["Mg", "6c", 0, 0, 0.3759], ["Al", "3a", 0, 0, 0], ["Cr", "9d", 0.5, 0, 0.5], ["S", "6c", 0, 0, 0.2377], ["S", "18h", 0.1499, 0.8501, 0.0872]], "relaxed_in": "r²SCAN", "starting_structure": "a calculated one from the Materials Project"}, "values": {"refractive_index_at_long_wavelengths": 2.5, "electronic_permittivity": 6.27, "refractive_index_at_589_nm": 2.68, "refractive_index_at_589_nm_by_polarisation": {"across c": 2.7, "along c": 2.64}, "birefringence_at_long_wavelengths": 0.048, "birefringence_at_589_nm": 0.065, "abbe_number": 10, "onset_of_direct_absorption_at_1_per_μm_eV": 3.14, "onset_above_band_gap_eV": 0.31, "onset_of_direct_absorption_at_10_per_μm_eV": 3.21, "direct_absorption_at_589_nm_per_μm": 0, "efficiency_of_an_ideal_solar_cell_0.5_μm_thick_by_direct_absorption_percent": 2.8}, "ground_state": {"method": "r²SCAN", "program": "dft", "energy_above_hull_meV_per_atom": 1, "magnetic_order": "antiferromagnetic"}, "notes_on_the_results": {"notes": ["Every transition is moved up by 0.89 eV, which makes the least direct gap 3.14 eV, as in HSE06. The band gap in HSE06 is 2.83 eV, and without phonons nothing is absorbed between the two.", "The transition across r²SCAN's least direct gap is weak: its Kane energy 2|p|²/m is 0.45 eV, as a mean over polarisations (0.35 across c and 0.66 along c). That is summed over the 2 transitions within about 0.03 eV of the lowest. The first transition at that point whose mean Kane energy is 1 eV or more lies 0.76 eV higher. But absorption is strong just above that gap, so the transition across the least direct gap doesn't describe the edge.", "Up to 10 eV, the mean ε₂, smoothed, has peaks of 7.0 at 3.9 eV, 6.7 at 4.8 eV and 7.3 at 5.6 eV.", "Sunlight (AM1.5G) offers 2.9 mA/cm² above the band gap of 2.83 eV, of which a film 500 nm thick on a mirror, with no reflection at its front, absorbs 1.2 by direct transitions. With only the radiative loss of a perfect absorber with that gap, a film's efficiency would be 2.8%. With so indirect a gap a real film also absorbs with a phonon's help, as silicon does, and could be far more efficient.", "The remaining notes are on the crystal's structure and ground state.", "Without a U, the gap in r²SCAN of a compound with moments on an open d shell can be several times too narrow."]}, "run_times": {"this_property": ["HSE06 single point with band energies (28 atoms, 16 k-points, bands at 6 k-points, spin-polarised): 70 s on 16 vCPUs (AMD EPYC).", "r²SCAN single point with independent-particle optics, 2 runs (28 atoms, 98 k-points, spin-polarised): 28 s (1 k-point for the optics, 74 empty bands) and 11 min (133 empty bands) on 16 vCPUs (AMD EPYC).", "Together these used 3.5 vCPU-hours."]}}